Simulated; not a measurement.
{"material": "amorphous SiO₂/largely crystalline HfO₂ with an oxide layer of 50% Ga and 50% Sc", "family": "dipole layers between amorphous silica and largely crystalline hafnia", "design": {"dopant": "Ga", "codopant": "Sc", "share": 50}, "added_cations_1e14_per_cm2": {"Ga": 3.63, "Sc": 3.63}, "method": "Learned potentials made this structure. NEP89 quenched the two films, and PET-MAD relaxed them, and then, with every mass set to 25 u, melted the middle of the stack at 5000 K, held it at 3200 K for 4.5 ps, cooled it to 1400 K in 9 ps and then to 100 K, and relaxed it. r²SCAN at 500 eV (PAW, Γ point, dipole correction) then relaxed it for up to 12 steps, towards 0.12 eV/Å. Atoms tagged 0 stayed where the potentials put them, and those tagged 2 moved as one body. The undoped stacks' and crystalline oxides' values were calculated beforehand in the DFT code, with the same PAW files. A threshold shift is the vacuum step of a blank, which is the same stack with a layer of HfO₂, less this stack's.", "check_against_measurements": "This method missed its check: for six elements, differences between mean shifts were 0.32 V off, where 0.25 was allowed and predicting no change gives 0.44. That supports a large change's direction, and not its size. The other quantities are unchecked. No measured shift was compared for Ga. Measured with Sc alone, in other stacks: −0.05 V for a whole film of its oxide, with fixed charge taken out (Adachi et al., ECS Transactions 11(4), 157, 2007).", "limits": "There is no silicon channel, gate metal or fixed charge, and the layer was put at the interface by hand. The potentials have no explicit long-range electrostatics. PET-MAD's energies favour large dipoles more than r²SCAN's do, so it probably exaggerates differences between layers. The slab's free faces can set its gap. The melt's height is fixed by an assumed volume for each oxide, which the added thickness mostly repeats.", "note": "This is one small glass. Its step scatters from glass to glass by 0.6 to 1.2 V, depending on the layer, so only the mean of many is a prediction. A state's shares are as the DFT code divides it among the atoms, and another division would give other shares.", "zero_of_the_shifts": "The blank only adds HfO₂ to HfO₂, which should shift nothing, yet its vacuum step lies 0.26 ± 0.05 V from that of the stack with no layer, for an unknown cause. So the zero of these shifts is unsure by about that much, and those from the blank were mostly more negative than the measured ones. This layer's mean shift is negative from the blank and positive from the stack with no layer, so the calculation doesn't show which way it moves a threshold.", "threshold_shift_of_all_cells_V": {"mean": -0.052, "standard_error": 0.061, "cells": 126, "mean_from_the_stack_with_no_layer": 0.207}, "r2SCAN": {"vacuum_step_hafnia_less_silica_eV": 0.014, "slab_gap_eV": 4.041, "highest_filled_state_shares": {"Si": 0.0, "O": 0.94, "Hf": 0.05, "Ga": 0.0, "Sc": 0.0}, "lowest_empty_state_shares": {"Si": 0.06, "O": 0.54, "Hf": 0.1, "Ga": 0.19, "Sc": 0.11}, "threshold_shift_V": -0.41, "largest_force_left_eV_per_angstrom": 0.108, "dopants": {"Ga": {"effective_coordination_number": 4.13, "oxygen_bond_angstrom": 1.868, "share_of_its_oxygens_on_Si": 0.54, "share_of_its_oxygens_on_Hf": 0.46}, "Sc": {"effective_coordination_number": 5.53, "oxygen_bond_angstrom": 2.103, "share_of_its_oxygens_on_Si": 0.21, "share_of_its_oxygens_on_Hf": 0.74}}, "Si_O_Si_bridges": 41, "oxygens_on_one_Si": 14, "O_O_bonds": 0}, "structure_from_the_learned_potentials": {"cell_angstrom": [10.5, 10.5, 30.0], "elements": "Si O O Si Si Si Si O O Si Si O Si O O O O O O Si O O Si O O O O Si O Si O Si O O O O O O Si O O O Si O Si O Si Si O Si O Si Si O O Si O O O O O O O Si O Si O O O O O O O O O O Hf O O O O O O Hf Hf O Hf Hf Hf Hf O Hf O O Hf Hf Hf O O O O O O Hf Hf O O O O O O O Hf O O Hf O O O O O Hf O Hf O O O O O O O Hf O Hf O Hf Hf O O O Hf O Hf Hf O Ga O Ga O Sc Sc O Ga Ga O O Sc O O O Sc O O O", "tags": "11100111110010101000110110011010100010101011100001110010100110110111010111121121121111111211121121112122112111212211122121112212122112112111221111111111111111111111", "positions_angstrom": [[4.113, 7.979, 16.963], [4.822, 5.11, 10.752], [3.612, 7.748, 11.06], [3.596, 3.694, 6.832], [5.059, 10.08, 8.652], [9.334, 3.301, 12.149], [2.131, 7.25, 11.517], [0.622, 0.742, 14.542], [2.026, 0.953, 12.223], [10.467, 10.156, 15.604], [6.963, 6.134, 8.419], [6.933, 4.547, 8.71], [10.169, 9.133, 11.066], [4.485, 0.013, 5.441], [3.71, 4.622, 14.952], [4.47, 0.942, 7.955], [4.234, 9.772, 12.732], [0.477, 1.61, 8.099], [4.698, 9.013, 7.504], [1.615, 8.083, 7.29], [5.921, 4.256, 12.993], [10.221, 5.814, 9.555], [4.222, 6.594, 6.785], [0.001, 4.312, 11.668], [8.166, 3.464, 11.01], [10.227, 4.294, 7.441], [6.672, 10.283, 8.818], [4.523, 9.036, 11.36], [7.372, 1.291, 13.349], [5.058, 1.201, 6.438], [10.018, 1.857, 12.304], [3.952, 9.093, 6.04], [10.025, 10.29, 9.927], [4.401, 7.62, 5.504], [2.312, 8.982, 6.081], [0.42, 6.954, 7.218], [4.842, 6.586, 13.275], [8.428, 6.353, 7.716], [4.42, 3.644, 10.005], [5.656, 6.439, 7.527], [0.955, 8.165, 10.86], [4.059, 3.789, 8.379], [2.987, 2.25, 12.504], [3.378, 2.943, 11.062], [7.262, 3.247, 9.67], [4.502, 2.638, 5.988], [7.608, 0.792, 7.919], [0.862, 3.185, 7.916], [8.03, 2.126, 8.791], [7.29, 7.724, 11.039], [1.263, 5.429, 15.02], [0.773, 4.882, 10.376], [9.959, 5.845, 7.957], [2.048, 3.235, 6.816], [8.784, 8.272, 11.177], [10.395, 0.1, 8.352], [6.91, 7.242, 9.569], [1.39, 3.783, 9.342], [3.802, 5.15, 6.183], [4.321, 9.956, 10.051], [1.728, 7.793, 17.904], [8.996, 0.065, 7.49], [2.05, 3.107, 13.523], [5.565, 5.559, 12.127], [0.916, 9.347, 8.091], [0.552, 0.765, 12.886], [5.779, 2.744, 10.098], [6.163, 8.808, 11.469], [6.688, 1.162, 6.603], [2.011, 5.766, 10.876], [2.917, 7.122, 7.699], [8.824, 3.646, 13.686], [3.233, 10.383, 20.378], [0.356, 6.012, 19.628], [4.282, 7.201, 18.393], [6.802, 0.339, 24.559], [5.82, 0.192, 13.593], [10.412, 9.842, 12.493], [8.732, 6.115, 22.919], [2.032, 4.582, 17.482], [2.777, 1.349, 18.177], [9.996, 4.075, 22.177], [6.172, 5.226, 17.787], [9.746, 1.24, 18.181], [1.067, 7.072, 16.12], [8.596, 4.299, 17.429], [2.074, 10.038, 18.818], [6.0, 6.14, 19.623], [0.215, 2.472, 21.097], [5.33, 5.915, 23.428], [7.95, 6.501, 19.101], [5.739, 2.447, 21.426], [3.273, 7.715, 20.883], [3.643, 9.506, 23.387], [6.905, 10.199, 19.749], [10.376, 6.03, 21.663], [7.669, 7.693, 22.212], [3.962, 2.576, 20.405], [6.034, 10.115, 17.993], [5.1, 2.691, 17.848], [6.715, 4.916, 24.402], [4.404, 1.919, 13.325], [0.435, 7.616, 22.682], [5.562, 9.958, 23.368], [2.479, 6.685, 19.461], [8.861, 10.018, 19.314], [7.476, 2.782, 22.469], [6.24, 6.19, 21.687], [6.752, 1.744, 19.77], [6.603, 8.372, 20.518], [2.054, 2.578, 22.303], [0.738, 8.751, 19.852], [2.807, 0.65, 22.131], [6.128, 7.986, 23.538], [10.08, 6.299, 17.256], [9.572, 7.769, 18.831], [9.246, 7.689, 20.869], [6.448, 0.371, 21.751], [4.688, 4.202, 22.405], [3.163, 7.277, 15.786], [3.576, 6.646, 23.93], [3.0, 4.104, 21.475], [8.356, 8.212, 17.236], [1.868, 3.533, 15.496], [8.611, 9.372, 22.83], [9.955, 0.907, 22.274], [1.502, 3.564, 19.861], [8.967, 2.502, 24.508], [0.486, 10.404, 17.172], [1.903, 5.741, 21.896], [4.523, 1.392, 22.955], [0.011, 4.357, 18.198], [3.462, 2.326, 15.902], [8.244, 1.031, 23.389], [0.313, 2.725, 16.926], [10.291, 9.452, 21.561], [8.369, 4.158, 23.603], [9.526, 2.908, 19.432], [0.631, 0.834, 19.843], [6.535, 3.32, 15.381], [2.526, 7.774, 22.686], [1.521, 9.705, 22.434], [6.954, 3.314, 18.344], [3.281, 3.228, 18.549], [6.984, 6.383, 11.948], [6.095, 7.38, 14.467], [5.588, 7.931, 16.226], [3.113, 6.162, 14.2], [0.295, 8.632, 15.246], [7.137, 9.505, 16.364], [4.532, 0.857, 17.091], [8.883, 0.03, 15.637], [7.302, 4.525, 14.166], [4.781, 3.134, 14.762], [6.398, 4.172, 20.119], [6.794, 9.02, 14.239], [7.82, 6.104, 17.033], [8.002, 1.709, 17.361], [5.896, 0.66, 15.528], [3.726, 5.1, 19.731], [7.955, 1.852, 15.118], [7.379, 6.151, 14.954], [3.544, 9.502, 17.241], [2.069, 7.162, 13.116]]}, "structure_after_r2SCAN": {"cell_angstrom": [10.5, 10.5, 30.0], "elements": "Si O O Si Si Si Si O O Si Si O Si O O O O O O Si O O Si O O O O Si O Si O Si O O O O O O Si O O O Si O Si O Si Si O Si O Si Si O O Si O O O O O O O Si O Si O O O O O O O O O O Hf O O O O O O Hf Hf O Hf Hf Hf Hf O Hf O O Hf Hf Hf O O O O O O Hf Hf O O O O O O O Hf O O Hf O O O O O Hf O Hf O O O O O O O Hf O Hf O Hf Hf O O O Hf O Hf Hf O Ga O Ga O Sc Sc O Ga Ga O O Sc O O O Sc O O O", "tags": "11100111110010101000110110011010100010101011100001110010100110110111010111121121121111111211121121112122112111212211122121112212122112112111221111111111111111111111", "positions_angstrom": [[4.04, 8.07, 16.819], [4.807, 5.121, 10.696], [3.569, 7.758, 10.952], [3.596, 3.694, 6.832], [5.059, 10.08, 8.652], [9.312, 3.321, 12.121], [2.097, 7.279, 11.454], [0.639, 0.802, 14.458], [2.0, 0.954, 12.11], [10.424, 10.222, 15.489], [6.963, 6.134, 8.419], [6.933, 4.547, 8.71], [10.137, 9.138, 11.044], [4.485, 0.013, 5.441], [3.672, 4.652, 14.847], [4.47, 0.942, 7.955], [4.175, 9.722, 12.712], [0.477, 1.61, 8.099], [4.698, 9.013, 7.504], [1.615, 8.083, 7.29], [5.879, 4.266, 12.929], [10.214, 5.813, 9.551], [4.222, 6.594, 6.785], [-0.019, 4.333, 11.658], [8.156, 3.495, 10.986], [10.227, 4.294, 7.441], [6.672, 10.283, 8.818], [4.476, 9.026, 11.327], [7.337, 1.336, 13.205], [5.058, 1.201, 6.438], [9.995, 1.877, 12.25], [3.952, 9.093, 6.04], [10.0, 10.299, 9.912], [4.401, 7.62, 5.504], [2.312, 8.982, 6.081], [0.42, 6.954, 7.218], [4.796, 6.615, 13.176], [8.428, 6.353, 7.716], [4.427, 3.647, 9.979], [5.656, 6.439, 7.527], [0.909, 8.168, 10.792], [4.059, 3.789, 8.379], [2.957, 2.252, 12.395], [3.351, 2.941, 10.967], [7.256, 3.247, 9.66], [4.502, 2.638, 5.988], [7.608, 0.792, 7.919], [0.862, 3.185, 7.916], [8.03, 2.126, 8.791], [7.266, 7.729, 11.019], [1.239, 5.457, 14.849], [0.766, 4.883, 10.371], [9.959, 5.845, 7.957], [2.048, 3.235, 6.816], [8.756, 8.281, 11.17], [10.395, 0.1, 8.352], [6.903, 7.26, 9.543], [1.39, 3.783, 9.342], [3.802, 5.15, 6.183], [4.313, 9.993, 10.047], [1.595, 7.849, 17.733], [8.996, 0.065, 7.49], [2.026, 3.146, 13.366], [5.534, 5.576, 12.072], [0.916, 9.347, 8.091], [0.543, 0.788, 12.81], [5.78, 2.74, 10.087], [6.118, 8.797, 11.424], [6.688, 1.162, 6.603], [1.996, 5.775, 10.866], [2.917, 7.122, 7.699], [8.781, 3.673, 13.643], [3.167, 10.502, 20.212], [0.254, 6.123, 19.452], [4.188, 7.308, 18.252], [6.694, 0.48, 24.378], [5.797, 0.229, 13.458], [10.396, 9.859, 12.455], [8.624, 6.256, 22.738], [1.956, 4.617, 17.293], [2.694, 1.461, 18.001], [9.888, 4.216, 21.996], [6.096, 5.344, 17.607], [9.656, 1.33, 18.04], [0.999, 7.118, 15.94], [8.514, 4.378, 17.275], [2.004, 10.159, 18.667], [5.924, 6.252, 19.448], [0.106, 2.611, 20.937], [5.222, 6.056, 23.247], [7.878, 6.619, 18.933], [5.637, 2.584, 21.25], [3.192, 7.84, 20.718], [3.535, 9.648, 23.206], [6.804, 10.322, 19.584], [10.261, 6.173, 21.496], [7.561, 7.834, 22.031], [3.842, 2.694, 20.256], [5.953, 10.212, 17.823], [4.996, 2.788, 17.656], [6.606, 5.058, 24.221], [4.382, 1.929, 13.184], [0.326, 7.757, 22.501], [5.454, 10.099, 23.187], [2.384, 6.799, 19.316], [8.768, 10.153, 19.183], [7.368, 2.923, 22.288], [6.151, 6.312, 21.509], [6.624, 1.864, 19.584], [6.507, 8.498, 20.34], [1.946, 2.719, 22.122], [0.667, 8.867, 19.69], [2.698, 0.791, 21.95], [6.02, 8.127, 23.358], [10.013, 6.349, 17.065], [9.542, 7.857, 18.662], [9.15, 7.821, 20.688], [6.34, 0.512, 21.57], [4.58, 4.343, 22.224], [3.101, 7.332, 15.669], [3.468, 6.788, 23.749], [2.888, 4.249, 21.319], [8.331, 8.309, 17.064], [1.805, 3.543, 15.355], [8.503, 9.514, 22.649], [9.847, 1.048, 22.093], [1.387, 3.69, 19.688], [8.859, 2.643, 24.327], [0.412, 10.478, 17.054], [1.795, 5.882, 21.715], [4.415, 1.534, 22.774], [-0.057, 4.437, 18.032], [3.398, 2.324, 15.679], [8.136, 1.172, 23.208], [0.214, 2.796, 16.752], [10.184, 9.593, 21.384], [8.26, 4.299, 23.422], [9.42, 2.998, 19.264], [0.561, 0.954, 19.696], [6.476, 3.377, 15.295], [2.418, 7.915, 22.505], [1.413, 9.846, 22.254], [6.854, 3.412, 18.155], [3.212, 3.332, 18.414], [6.969, 6.372, 11.896], [6.029, 7.452, 14.36], [5.516, 8.039, 16.091], [3.048, 6.181, 14.114], [0.24, 8.702, 15.111], [7.092, 9.588, 16.223], [4.45, 0.94, 16.914], [8.85, 0.113, 15.484], [7.259, 4.579, 14.103], [4.74, 3.182, 14.611], [6.304, 4.289, 19.928], [6.782, 9.068, 14.117], [7.777, 6.197, 16.892], [7.918, 1.782, 17.202], [5.869, 0.722, 15.37], [3.611, 5.205, 19.562], [7.89, 1.905, 14.99], [7.317, 6.225, 14.829], [3.452, 9.586, 17.086], [2.05, 7.254, 13.049]]}, "run_times": ["melt and quench of 2 cells with the learned potential PET-MAD, 64 runs (164 atoms): 2,582 to 6,351 s each on 4 vCPUs (AMD EPYC, Intel Xeon).", "r²SCAN relaxation, 127 runs (164 atoms): 113 to 1,102 s each on 16 vCPUs (AMD EPYC, Intel Xeon).", "HSE06 single point, 4 runs (164 atoms): 692 to 893 s each on 16 vCPUs (AMD EPYC, Intel Xeon)."]}